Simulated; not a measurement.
{"formula": "HoOCl", "space_group": "P4/nmm", "property": "infrared spectrum", "method": {"name": "r²SCAN, from the harmonic vibrations at Γ and the Born charges", "program": "our DFT code", "known_error": "In our tests of r²SCAN on 200 measured infrared and Raman lines of 41 crystals, half of the frequencies were within 1.6% and nine in ten within 7%, soft ones worst, but no intensity was compared with a measurement; none of those tests used our PAW files with 4f in the core."}, "notes": ["By symmetry, the optical modes are 2A1g + B1g + 3Eg, seen in Raman spectra alone; and 2A2u + 2Eu, seen in infrared spectra alone.", "Only a few kinds of bond are examined in naming a mode's motion, so it may also stretch others.", "The lines are at their harmonic, transverse frequencies. Stability away from Γ wasn't calculated. Intensities are areas, averaged over directions and for a mole of the formula as it's written. A relative one has the largest as 100, and is null where symmetry forbids the line. Brackets give the direction of the field that is absorbed. Only the main shares of the kinetic energy are given.", "The remaining notes are on the crystal's structure and ground state.", "A real form can lie above another if it is made at high pressure or temperature. DFT can also misrank two forms, as r²SCAN puts rutile above anatase, and hcp Co above bcc.", "Ho is calculated as trivalent, with its 4f electrons held in the core, so their moment and levels are left out. Its PAW file is pslibrary's, regenerated with an added f projector that was set by agreement with VASP.", "The gap in r²SCAN is usually too narrow, but the 4f levels that are left out, above all Pr's and Tb's, can really lie inside a wide gap, and make the real one narrower still."], "structure": {"origin_choice": 2, "cell": {"a": 3.851, "c": 6.69}, "sites": [["Ho", "2c", 0.25, 0.25, 0.1661], ["O", "2a", 0.75, 0.25, 0], ["Cl", "2c", 0.25, 0.25, 0.6309]], "relaxed_in": "r²SCAN", "starting_structure": "a measured one from the Crystallography Open Database"}, "values": {"infrared_active_lines": 4, "strongest_line_cm-1": 377, "its_intensity_km_per_mol": 1050, "total_intensity_km_per_mol": 1624, "highest_polar_longitudinal_frequency_cm-1": 587, "lines": [{"frequency_cm-1": 97, "symmetry": "Eu (⊥ c)", "relative_intensity": 18, "raman_active": false, "kinetic_energy": "Cl 83%, Ho 17%"}, {"frequency_cm-1": 117, "symmetry": "Eg", "relative_intensity": null, "raman_active": true, "kinetic_energy": "Ho 100%"}, {"frequency_cm-1": 152, "symmetry": "A2u (∥ c)", "relative_intensity": 13, "raman_active": false, "kinetic_energy": "Cl 80%, Ho 19%"}, {"frequency_cm-1": 174, "symmetry": "A1g", "relative_intensity": null, "raman_active": true, "kinetic_energy": "Ho 88%"}, {"frequency_cm-1": 197, "symmetry": "Eg", "relative_intensity": null, "raman_active": true, "kinetic_energy": "Cl 100%"}, {"frequency_cm-1": 237, "symmetry": "A1g", "relative_intensity": null, "raman_active": true, "kinetic_energy": "Cl 88%"}, {"frequency_cm-1": 377, "symmetry": "Eu (⊥ c)", "relative_intensity": 100, "raman_active": false, "kinetic_energy": "O 92%", "motion": "stretches Ho–O"}, {"frequency_cm-1": 399, "symmetry": "B1g", "relative_intensity": null, "raman_active": true, "kinetic_energy": "O 100%", "motion": "stretches Ho–O"}, {"frequency_cm-1": 519, "symmetry": "A2u (∥ c)", "relative_intensity": 24, "raman_active": false, "kinetic_energy": "O 92%", "motion": "stretches Ho–O"}, {"frequency_cm-1": 543, "symmetry": "Eg", "relative_intensity": null, "raman_active": true, "kinetic_energy": "O 100%", "motion": "stretches Ho–O"}]}, "ground_state": {"method": "r²SCAN", "program": "our DFT code", "energy_above_hull_meV_per_atom": 24, "magnetic_order_without_4f_moments": "none"}, "notes_on_the_results": {"notes": ["The Born charges, as means over directions and each element's atoms, are 3.90 for Ho, −2.54 for O and −1.36 for Cl.", "The remaining notes are on the crystal's structure and ground state.", "The crystal lies 24 meV per atom above another structure of this formula, one built by analogy with a form of DyOCl, in space group R-3m."]}, "run_times": {"this_property": ["Our DFT code, r²SCAN DFPT Γ-point phonons, permittivity and Born charges with their ground state (6 atoms, 100 k-points, 400-point k-mesh for the field's response in a reduced basis, 1,152-point k-mesh for the sum of the electric susceptibility): 94 s on 4 vCPUs (AMD EPYC)."]}}